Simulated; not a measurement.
{"material": "amorphous SiO₂/largely crystalline HfO₂ with an oxide layer of 50% La and 50% Mg", "family": "dipole layers between amorphous silica and largely crystalline hafnia", "design": {"dopant": "La", "codopant": "Mg", "share": 50}, "added_cations_1e14_per_cm2": {"La": 3.63, "Mg": 3.63}, "method": "Learned potentials made this structure. NEP89 quenched the two films, and PET-MAD relaxed them, and then, with every mass set to 25 u, melted the middle of the stack at 5000 K, held it at 3200 K for 4.5 ps, cooled it to 1400 K in 9 ps and then to 100 K, and relaxed it. r²SCAN at 500 eV (PAW, Γ point, dipole correction) then relaxed it for up to 12 steps, towards 0.12 eV/Å. Atoms tagged 0 stayed where the potentials put them, and those tagged 2 moved as one body. The undoped stacks' and crystalline oxides' values were calculated beforehand in the DFT code, with the same PAW files. A threshold shift is the vacuum step of a blank, which is the same stack with a layer of HfO₂, less this stack's.", "check_against_measurements": "This method missed its check: for six elements, differences between mean shifts were 0.32 V off, where 0.25 was allowed and predicting no change gives 0.44. That supports a large change's direction, and not its size. The other quantities are unchecked.", "limits": "There is no silicon channel, gate metal or fixed charge, and the layer was put at the interface by hand. The potentials have no explicit long-range electrostatics. PET-MAD's energies favour large dipoles more than r²SCAN's do, so it probably exaggerates differences between layers. The slab's free faces can set its gap. The melt's height is fixed by an assumed volume for each oxide, which the added thickness mostly repeats.", "note": "This is one small glass. Its step scatters from glass to glass by 0.6 to 1.2 V, depending on the layer, so only the mean of many is a prediction. A state's shares are as the DFT code divides it among the atoms, and another division would give other shares.", "zero_of_the_shifts": "The blank only adds HfO₂ to HfO₂, which should shift nothing, yet its vacuum step lies 0.26 ± 0.05 V from that of the stack with no layer, for an unknown cause. So the zero of these shifts is unsure by about that much, and those from the blank were mostly more negative than the measured ones.", "threshold_shift_of_all_cells_V": {"mean": -0.512, "standard_error": 0.077, "cells": 128, "mean_from_the_stack_with_no_layer": -0.247}, "r2SCAN": {"vacuum_step_hafnia_less_silica_eV": -1.812, "slab_gap_eV": 3.877, "highest_filled_state_shares": {"Si": 0.04, "O": 0.95, "Hf": 0.0, "Mg": 0.01, "La": 0.0}, "lowest_empty_state_shares": {"Si": 0.0, "O": 0.4, "Hf": 0.59, "Mg": 0.0, "La": 0.01}, "threshold_shift_V": 0.851, "largest_force_left_eV_per_angstrom": 0.614, "dopants": {"La": {"effective_coordination_number": 5.43, "oxygen_bond_angstrom": 2.435, "share_of_its_oxygens_on_Si": 0.45, "share_of_its_oxygens_on_Hf": 0.6}, "Mg": {"effective_coordination_number": 4.11, "oxygen_bond_angstrom": 2.02, "share_of_its_oxygens_on_Si": 0.67, "share_of_its_oxygens_on_Hf": 0.44}}, "Si_O_Si_bridges": 41, "oxygens_on_one_Si": 14, "O_O_bonds": 0}, "structure_from_the_learned_potentials": {"cell_angstrom": [10.5, 10.5, 29.0], "elements": "Si O Si O O Si Si O Si O O O O Si O Si O O O O Si O Si O O Si Si Si O O O O Si O O Si O O O Si O O O Si O Si O O O O O O O Si Si O O O O O O O Si Si Si O Si O O Si O O Hf Hf Hf Hf Hf O O O Hf Hf O Hf Hf O O O O O O Hf O O O O O O Hf Hf O Hf O O O O O O Hf O O O Hf O Hf O Hf Hf O O O O O Hf O Hf O O O O O Hf Hf O Hf Hf O O O O O O O O O Mg La O Mg La Mg La La O O O O O O O Mg O", "tags": "111100101001000000000101111000010101001010100010101100110001111111110011222122222111221121121212111112121112121222121121221212121221122121112122111111111111111111", "positions_angstrom": [[7.198, 4.819, 9.158], [3.924, 2.039, 14.196], [2.316, 1.761, 13.91], [2.597, 1.179, 12.309], [0.617, 8.298, 5.86], [5.634, 7.336, 8.54], [5.79, 3.81, 11.537], [6.863, 6.361, 8.99], [8.064, 0.146, 14.646], [8.092, 10.269, 7.936], [0.619, 5.64, 5.996], [4.925, 7.833, 9.894], [3.835, 1.949, 5.37], [0.667, 4.243, 6.826], [4.625, 6.351, 7.714], [8.202, 0.136, 6.342], [4.425, 3.103, 7.611], [7.179, 9.641, 5.53], [0.771, 4.534, 8.424], [8.822, 2.155, 8.57], [4.677, 1.736, 8.449], [6.042, 3.977, 9.951], [8.435, 2.931, 7.203], [2.767, 9.273, 9.606], [6.476, 10.275, 14.403], [2.812, 4.76, 11.335], [2.498, 1.765, 10.754], [1.352, 7.004, 6.456], [7.817, 1.752, 6.219], [5.42, 7.312, 5.368], [9.778, 3.491, 6.503], [0.304, 9.135, 10.594], [3.579, 0.453, 6.012], [8.88, 2.962, 11.793], [2.006, 3.444, 6.393], [3.929, 8.872, 10.68], [9.753, 10.49, 5.861], [1.272, 7.04, 8.089], [3.07, 8.135, 11.928], [5.799, 8.831, 5.934], [4.784, 10.052, 11.28], [2.869, 7.014, 5.907], [4.29, 4.266, 11.858], [7.788, 0.97, 8.984], [6.238, 1.427, 8.773], [0.658, 9.84, 6.358], [8.47, 4.862, 10.158], [2.009, 0.063, 5.803], [0.276, 6.216, 10.369], [0.725, 9.852, 7.966], [7.968, 0.743, 10.593], [7.87, 1.124, 16.002], [3.978, 0.544, 7.59], [3.627, 3.347, 6.215], [3.145, 8.176, 13.588], [1.388, 0.966, 9.927], [5.976, 8.555, 7.527], [4.214, 4.76, 5.616], [7.401, 4.099, 7.726], [1.879, 5.403, 12.456], [9.258, 9.638, 14.88], [3.878, 1.899, 9.896], [8.459, 4.569, 11.748], [1.275, 5.867, 9.215], [7.858, 1.683, 11.904], [6.92, 4.73, 12.301], [1.238, 9.857, 9.526], [9.577, 5.226, 12.662], [4.566, 9.791, 5.452], [4.319, 6.324, 6.112], [1.967, 3.311, 11.026], [2.758, 5.54, 9.908], [6.895, 4.384, 22.1], [9.483, 2.631, 23.199], [4.232, 9.633, 23.191], [2.644, 4.556, 17.98], [9.485, 9.63, 23.196], [8.336, 0.884, 23.624], [5.486, 6.132, 21.616], [2.764, 6.133, 21.811], [1.649, 4.384, 22.102], [5.573, 6.338, 19.473], [3.796, 2.949, 18.308], [0.27, 2.768, 19.442], [9.482, 6.13, 23.198], [5.526, 4.386, 23.575], [1.436, 7.868, 20.005], [1.619, 4.389, 19.94], [0.276, 7.886, 23.565], [6.274, 7.523, 15.73], [9.504, 4.578, 19.568], [1.649, 7.884, 22.095], [8.957, 10.02, 18.734], [8.334, 4.384, 23.626], [4.044, 9.436, 14.111], [0.275, 4.379, 23.572], [8.976, 2.265, 18.69], [4.083, 0.623, 19.426], [4.354, 6.277, 15.87], [5.234, 9.329, 15.846], [2.84, 4.863, 16.015], [6.898, 7.879, 22.096], [1.028, 9.688, 17.418], [2.762, 2.636, 21.815], [6.444, 9.527, 17.808], [1.785, 0.687, 15.008], [5.907, 4.881, 15.527], [0.237, 2.626, 21.616], [5.202, 2.337, 19.532], [8.016, 6.13, 21.805], [6.783, 7.946, 20.006], [5.483, 2.642, 21.615], [6.899, 0.884, 22.097], [2.762, 9.634, 21.803], [0.319, 9.431, 19.229], [5.525, 0.885, 23.564], [7.698, 0.802, 18.014], [5.246, 9.511, 19.546], [8.336, 7.876, 23.624], [1.178, 2.99, 17.656], [8.011, 2.635, 21.81], [3.085, 7.887, 23.622], [4.728, 0.665, 16.542], [4.232, 2.635, 23.201], [3.863, 8.112, 16.559], [1.646, 0.883, 22.097], [9.659, 7.652, 18.884], [3.085, 0.882, 23.622], [4.276, 7.85, 19.563], [0.234, 9.635, 21.611], [5.526, 7.884, 23.568], [7.564, 6.012, 15.952], [7.927, 4.096, 18.46], [3.085, 4.387, 23.632], [4.234, 6.134, 23.201], [0.3, 6.222, 19.484], [5.485, 9.629, 21.608], [6.647, 0.84, 19.909], [8.321, 1.036, 13.284], [6.381, 4.343, 19.913], [0.241, 6.129, 21.618], [7.248, 6.162, 18.034], [0.276, 0.879, 23.57], [8.008, 9.631, 21.814], [8.526, 4.253, 16.586], [7.925, 8.238, 18.465], [5.73, 2.516, 15.54], [9.32, 6.429, 15.237], [4.693, 0.412, 12.952], [0.333, 4.817, 15.566], [0.539, 3.885, 12.341], [0.337, 7.481, 12.142], [2.56, 0.947, 17.369], [6.49, 2.589, 17.944], [0.996, 5.766, 17.69], [3.857, 6.81, 14.063], [4.36, 5.65, 18.042], [1.242, 2.984, 13.908], [1.599, 8.287, 14.093], [1.093, 0.906, 19.762], [0.662, 9.547, 15.352], [6.269, 2.276, 12.056]]}, "structure_after_r2SCAN": {"cell_angstrom": [10.5, 10.5, 29.0], "elements": "Si O Si O O Si Si O Si O O O O Si O Si O O O O Si O Si O O Si Si Si O O O O Si O O Si O O O Si O O O Si O Si O O O O O O O Si Si O O O O O O O Si Si Si O Si O O Si O O Hf Hf Hf Hf Hf O O O Hf Hf O Hf Hf O O O O O O Hf O O O O O O Hf Hf O Hf O O O O O O Hf O O O Hf O Hf O Hf Hf O O O O O Hf O Hf O O O O O Hf Hf O Hf Hf O O O O O O O O O Mg La O Mg La Mg La La O O O O O O O Mg O", "tags": "111100101001000000000101111000010101001010100010101100110001111111110011222122222111221121121212111112121112121222121121221212121221122121112122111111111111111111", "positions_angstrom": [[7.212, 4.828, 9.153], [4.12, 1.66, 14.186], [2.499, 1.593, 13.825], [2.707, 1.094, 12.214], [0.617, 8.298, 5.86], [5.634, 7.336, 8.54], [5.793, 3.788, 11.504], [6.863, 6.361, 8.99], [8.665, -0.229, 14.037], [8.092, 10.269, 7.936], [0.619, 5.64, 5.996], [4.966, 7.791, 9.896], [3.835, 1.949, 5.37], [0.667, 4.243, 6.826], [4.625, 6.351, 7.714], [8.202, 0.136, 6.342], [4.425, 3.103, 7.611], [7.179, 9.641, 5.53], [0.771, 4.534, 8.424], [8.822, 2.155, 8.57], [4.677, 1.736, 8.449], [6.073, 3.939, 9.924], [8.435, 2.931, 7.203], [2.768, 9.205, 9.593], [7.166, 9.706, 13.769], [2.772, 4.652, 11.293], [2.528, 1.73, 10.713], [1.352, 7.004, 6.456], [7.817, 1.752, 6.219], [5.42, 7.312, 5.368], [9.778, 3.491, 6.503], [0.328, 9.188, 10.602], [3.579, 0.453, 6.012], [8.957, 3.086, 11.746], [2.006, 3.444, 6.393], [3.988, 8.856, 10.609], [9.753, 10.49, 5.861], [1.272, 7.04, 8.089], [3.3, 8.006, 11.87], [5.799, 8.831, 5.934], [4.838, 10.075, 11.12], [2.869, 7.014, 5.907], [4.257, 4.145, 11.81], [7.788, 0.97, 8.984], [6.238, 1.427, 8.773], [0.658, 9.84, 6.358], [8.477, 4.934, 10.17], [2.009, 0.063, 5.803], [0.242, 6.238, 10.423], [0.725, 9.852, 7.966], [8.029, 0.74, 10.564], [8.645, 0.445, 15.522], [3.978, 0.544, 7.59], [3.627, 3.347, 6.215], [3.6, 7.88, 13.477], [1.427, 0.954, 9.862], [5.976, 8.555, 7.527], [4.214, 4.76, 5.616], [7.401, 4.099, 7.726], [1.841, 5.301, 12.443], [9.937, 9.306, 13.895], [3.903, 1.925, 9.884], [8.422, 4.671, 11.757], [1.216, 5.877, 9.239], [7.996, 1.748, 11.812], [6.862, 4.793, 12.226], [1.267, 9.849, 9.5], [9.404, 5.281, 12.886], [4.566, 9.791, 5.452], [4.319, 6.324, 6.112], [1.91, 3.24, 11.01], [2.707, 5.512, 9.922], [7.962, 3.907, 21.541], [10.549, 2.154, 22.64], [5.299, 9.156, 22.633], [3.662, 3.99, 17.465], [10.552, 9.154, 22.637], [9.402, 0.407, 23.065], [6.553, 5.655, 21.057], [3.831, 5.656, 21.252], [2.715, 3.907, 21.544], [6.656, 5.858, 18.916], [4.954, 2.441, 17.59], [1.245, 2.288, 18.888], [10.548, 5.653, 22.639], [6.593, 3.91, 23.016], [2.479, 7.408, 19.466], [2.664, 3.902, 19.409], [1.343, 7.409, 23.006], [7.154, 7.055, 15.032], [10.551, 4.122, 18.9], [2.716, 7.407, 21.536], [9.962, 9.499, 18.043], [9.401, 3.907, 23.068], [4.566, 9.084, 13.979], [1.342, 3.902, 23.014], [9.997, 1.81, 18.036], [5.118, 0.177, 18.944], [5.4, 5.882, 15.509], [6.205, 8.897, 15.408], [4.036, 4.259, 15.523], [7.964, 7.402, 21.538], [1.959, 9.114, 16.965], [3.828, 2.159, 21.256], [7.413, 9.025, 17.261], [1.95, 0.414, 14.774], [6.858, 4.458, 15.092], [1.304, 2.149, 21.058], [6.261, 1.865, 18.974], [9.083, 5.653, 21.246], [7.838, 7.489, 19.441], [6.55, 2.165, 21.057], [7.966, 0.407, 21.538], [3.828, 9.158, 21.245], [1.266, 8.935, 18.775], [6.592, 0.408, 23.005], [8.684, 0.337, 17.483], [6.242, 9.012, 19.003], [9.402, 7.4, 23.065], [2.273, 2.453, 17.22], [9.078, 2.158, 21.251], [4.152, 7.41, 23.063], [5.651, 0.191, 16.095], [5.299, 2.158, 22.642], [4.949, 7.674, 16.288], [2.713, 0.406, 21.538], [10.619, 7.155, 18.535], [4.152, 0.405, 23.064], [5.322, 7.342, 19.129], [1.301, 9.158, 21.052], [6.593, 7.407, 23.009], [8.645, 5.66, 15.201], [8.986, 3.691, 17.73], [4.152, 3.91, 23.073], [5.301, 5.657, 22.642], [1.358, 5.754, 18.947], [6.551, 9.152, 21.05], [7.683, 0.376, 19.354], [8.686, 1.085, 13.065], [7.478, 3.89, 19.343], [1.308, 5.652, 21.059], [8.195, 5.764, 17.366], [1.342, 0.402, 23.012], [9.075, 9.154, 21.256], [9.582, 3.996, 15.901], [8.944, 7.702, 17.828], [6.15, 2.325, 15.297], [10.332, 6.66, 15.142], [4.787, 0.216, 12.863], [1.814, 5.341, 14.888], [0.45, 3.701, 12.432], [0.382, 7.626, 12.178], [3.437, 0.382, 16.817], [7.533, 2.163, 17.375], [2.23, 5.439, 17.195], [4.18, 6.426, 13.928], [5.359, 5.173, 17.562], [1.608, 2.948, 13.855], [2.084, 7.932, 14.041], [2.07, 0.408, 19.224], [1.078, 9.17, 15.133], [6.408, 2.299, 12.064]]}, "run_times": ["melt and quench of 2 cells with the learned potential PET-MAD, 64 runs (162 atoms): 2,331 to 4,431 s each on 4 vCPUs (AMD EPYC, Intel Xeon).", "r²SCAN relaxation, 128 runs (162 atoms): 132 to 919 s each on 16 vCPUs (AMD EPYC, Intel Xeon).", "HSE06 single point, 4 runs (162 atoms): 407 to 680 s each on 16 vCPUs (AMD EPYC, Intel Xeon)."]}